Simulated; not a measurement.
{"material": "amorphous Si₇₈Zr₂₂ oxynitride with 55% N", "nominal_atomic_percent": {"N": 33.59, "O": 27.48, "Si": 30.37, "Zr": 8.56}, "how_its_cells_were_made": "The learned potential PET-MAD-S 1.6 cooled 6 melts of about 101 atoms (starting temperature 3700 to 4400 K) at 81 to 97 K/ps, with its pressure corrected to DFT's, to 45% of their starting temperature, and then to 300 K in a few ps. VASP, in r²SCAN+rVV10 without spin, then relaxed each glass's atoms and volume at 0 K. Springs kept the hot anions from pairing. So fast a quench leaves more disorder than a real glass has, and the composition may really crystallise or unmix.", "cell": "Number 2 of 6. One cell's values scatter about the glass's.", "atoms_in_the_cell": {"N": 34, "O": 29, "Si": 32, "Zr": 8}, "structure": {"method": "A learned potential's quench, last relaxed in r²SCAN+rVV10 by our DFT code.", "cubic_cell_side_angstrom": 11.022, "positions_angstrom": {"N": [[7.51, 7.02, 0.58], [1.5, 7.82, 3.19], [4.02, 9.19, 8.49], [5.88, 9.78, 9.96], [4.15, 1.73, 3.22], [10.03, 0.39, 10.16], [5.59, 2.78, 5.6], [9.14, 2.04, 1.28], [2.52, 3.6, 4.45], [9.11, 8.86, 10.69], [10.94, 7.88, 5.93], [3.43, 9.3, 0.31], [9.66, 7.43, 2.5], [1.97, 0.92, 4.87], [9.24, 5.64, 4.91], [5.52, 8.48, 1.87], [8.86, 3.18, 10.14], [6.95, 1.7, 3.06], [4.81, 7.14, 10.38], [0.03, 3.64, 8.57], [6.82, 5.31, 5.54], [5.35, 2.45, 0.82], [1.59, 9.84, 7.03], [0.13, 2.7, 5.8], [2.45, 3.73, 7.27], [5.39, 10.98, 1.36], [3.69, 2.65, 9.85], [3.17, 10.16, 3.04], [5.38, 0.72, 8.02], [0.18, 3.97, 0.55], [9.74, 9.38, 7.95], [2.86, 3.58, 1.64], [7.19, 0.81, 5.76], [5.06, 4.48, 3.39]], "O": [[10.77, 10.84, 5.97], [3.56, 6.47, 2.08], [8.83, 4.8, 1.62], [4.13, 5.27, 5.82], [1.58, 7.07, 0.5], [4.75, 4.84, 0.18], [9.84, 6.19, 10.43], [9.4, 1.06, 3.88], [8.28, 3.09, 5.1], [7.78, 7.91, 5.2], [4.49, 0.21, 5.47], [2.66, 5.16, 9.66], [0.61, 2.72, 2.98], [7.37, 0.8, 10.56], [8.38, 10.56, 1.98], [1.38, 1.34, 7.65], [8.66, 4.38, 7.46], [0.17, 6.33, 8.15], [1.08, 5.38, 2.63], [1.37, 5.7, 5.69], [1.55, 8.74, 9.49], [7.95, 7.14, 8.8], [7.25, 6.35, 3.02], [9.11, 1.87, 7.78], [4.72, 4.82, 8.53], [6.57, 9.31, 7.34], [1.03, 9.51, 1.13], [0.16, 10.08, 3.29], [2.37, 7.39, 7.36]], "Si": [[5.49, 10.07, 8.26], [8.6, 7.22, 10.28], [1.2, 2.48, 4.49], [5.38, 4.47, 5.08], [9.38, 3.29, 8.51], [5.59, 1.13, 6.37], [1.17, 3.8, 1.88], [3.73, 3.44, 3.2], [1.35, 0.37, 6.36], [0.93, 6.8, 6.85], [8.52, 1.16, 2.56], [8.87, 1.49, 10.67], [0.91, 2.89, 7.34], [2.67, 4.61, 5.8], [4.32, 9.7, 1.78], [8.34, 4.54, 5.89], [9.52, 3.62, 0.69], [9.68, 9.98, 9.54], [4.51, 8.73, 10.09], [2.46, 8.85, 8.06], [3.39, 3.82, 8.67], [8.47, 6.37, 1.84], [1.91, 8.64, 0.04], [7.71, 6.43, 4.6], [2.0, 6.67, 2.09], [10.96, 9.37, 6.74], [4.01, 3.34, 0.37], [6.92, 2.15, 4.7], [5.49, 1.47, 2.18], [1.6, 9.46, 2.86], [4.31, 5.7, 9.86], [3.49, 0.49, 4.18]], "Zr": [[9.25, 1.28, 5.88], [10.02, 9.33, 1.82], [5.39, 1.07, 10.27], [6.96, 9.51, 0.71], [10.88, 6.7, 4.11], [5.46, 6.42, 1.61], [0.49, 5.24, 9.83], [8.13, 8.19, 7.16]]}}, "density": {"method": "The volume that VASP's r²SCAN+rVV10 gave after the learned potential's quench.", "known_error": "It was 4% from the measured density (root mean square) in 45 oxide glasses and dense films.", "g_per_cm3": 3.19}, "thermal_conductivity": {"method": "Calculated by the harmonic theory of Allen and Feldman, in r²SCAN+rVV10 without spin, by our plane-wave PAW DFT code. That relaxed the cell's atoms again at its volume, to 0.003 eV/Å, and found its force constants by perturbation theory, at 500 eV and Γ. They were interpolated to 4×4×4 wavevectors, with the long-ranged forces of the Born charges. A mode's diffusivity sums its couplings to the others by the heat flux, and we gave that sum's delta function a Gaussian's standard deviation of 1.5 meV, which is four spacings of the lower half of the modes. The modes have Bose–Einstein statistics, and the structure is frozen at every temperature. Anharmonicity, the long free paths of sound waves, any electrons' heat and a film's interfaces are left out.", "known_error": "It usually reads low, and it failed its check on films. For about 55 bulk oxide glasses at room temperature, it gave a median 0.8 of the measured value, and 0.65 to 1.1 for eight in ten. About a quarter of those were measured as diffusivities, which we multiplied by our own heat capacities. For 19 oxide and nitride films the median was 0.8 too, but that range was 0.5 to 1.6, and it predicted the changes between one laboratory's films no better than assuming none. In–Zn and In–Ga–Zn oxides read 0.45 to 0.75, and no oxide of Hf or Zr could be checked. Other temperatures are nearly unchecked, and the cold values can be much lower still, as Si₃N₄'s was at 100 K.", "at_300_k_w_per_m_k": 0.826, "along_x_y_and_z_at_300_k_w_per_m_k": [0.757, 0.841, 0.88], "by_temperature_w_per_m_k": {"100 K": 0.366, "150 K": 0.533, "200 K": 0.658, "250 K": 0.753, "300 K": 0.826, "400 K": 0.929, "500 K": 0.993, "600 K": 1.03}}, "dielectric_response": {"method": "Perturbation theory in r²SCAN+rVV10 by our DFT code, on a shifted 2×2×2 mesh, with the ions' part from the harmonic modes at Γ. One soft mode can dominate that part in a cell.", "known_error": "These weren't themselves checked against measurements. In 356 oxide cells both constants were a median 2% above those of a method in VASP, whose static constant erred by about 25% against measured oxides. That one was 1.6 to 1.8 times too high for five of nine films with much La or Zr, and only 0.4 to 0.6 of the four highest measured constants, those of Nb₂O₅, SrTa₂O₆, LaLuO₃ and a bismuth borate.", "electronic_dielectric_constant": 3.63, "static_dielectric_constant": 9.01, "mean_born_charges_e": {"N": -2.4, "O": -2.05, "Si": 3.26, "Zr": 4.62}}, "run_times": ["r²SCAN+rVV10 relaxation, perturbation theory with a field and Allen–Feldman sums in our DFT code (103 atoms): 476 s on 16 vCPUs (AMD EPYC)."]}